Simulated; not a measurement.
{"formula": "C18H10Cl2O2S2", "space_group": "P-1", "property": "effective masses", "method": {"name": "r²SCAN+rVV10 without spin–orbit coupling or phonons, as the bare bands' conductivity masses, averaged over each edge's carriers at 300 K", "program": "The DFT code and BoltzTraP2 26.3.1"}, "notes": ["A carrier's mass is the harmonic mean over directions.", "The distance to the next band is the least at one k-point, among the states within 0.1 eV of the edge.", "A density-of-states mass gives the effective density of states at 300 K, and can lie under the conductivity mass where a band isn't parabolic.", "Values are capped at 50 mₑ. A heavier mass is only rough, and the interpolation's noise can make it far too light.", "Coordinates of k are in the reciprocal axes of the conventional cell."], "caution": "The crystal's structure or ground state is in some doubt; see the notes after the results.", "structure": {"cell": {"a": 3.798, "b": 8.729, "c": 11.168, "alpha": 95.39, "beta": 91.88, "gamma": 90.37}, "sites": [["C", "2i", 0.0189, 0.1292, 0.2558], ["C", "2i", 0.0512, 0.9855, 0.3176], ["C", "2i", 0.0766, 0.5948, 0.8589], ["C", "2i", 0.0906, 0.4072, 0.2533], ["C", "2i", 0.1403, 0.2724, 0.3105], ["C", "2i", 0.1407, 0.8737, 0.8586], ["C", "2i", 0.1843, 0.7378, 0.9131], ["C", "2i", 0.3315, 0.3024, 0.4258], ["C", "2i", 0.411, 0.4699, 0.4495], ["H", "2i", 0.0632, 0.1124, 0.7384], ["H", "2i", 0.0845, 0.0026, 0.5973], ["H", "2i", 0.1223, 0.4909, 0.9026], ["H", "2i", 0.2353, 0.9815, 0.9046], ["H", "2i", 0.3247, 0.9605, 0.341], ["O", "2i", 0.4273, 0.2102, 0.4962], ["S", "2i", 0.2575, 0.576, 0.3352], ["Cl", "2i", 0.3783, 0.7472, 0.0567]], "relaxed_in": "r²SCAN+rVV10", "starting_structure": "a measured one from the Crystallography Open Database"}, "values": {"electron_mass_mₑ": 10, "electron_masses_by_direction_mₑ": {"at 13° from the normal to the bc plane": 5.0, "at 17° from [1−11]": 17, "at 6° from [1−1−1]": 24}, "electron_density_of_states_mass_mₑ": 7.2, "effective_density_of_conduction_states_at_300_K_per_cm3": 4.8e+20, "conduction_bottom_at": "zone-boundary point k = (0, 0.5, 0)", "distance_to_the_next_conduction_band_eV": 1.34, "hole_mass_mₑ": 13, "hole_masses_by_direction_mₑ": {"at 19° from the normal to the bc plane": 6.4, "at 9° from [1−1−1]": 19, "at 23° from [01−1]": "over 50"}, "hole_density_of_states_mass_mₑ": 12, "effective_density_of_valence_states_at_300_K_per_cm3": 1e+21, "valence_top_at": "near k = (0.07, 0.11, −0.22)", "distance_to_the_next_valence_band_eV": 0.65}, "ground_state": {"method": "r²SCAN+rVV10", "program": "dft", "energy_above_hull_meV_per_atom": 218, "magnetic_order": "none"}, "notes_on_the_results": {"notes": ["Holes, whose edge lies at a point near k = (0.07, 0.11, −0.22): 6.36 mₑ at 19° from the normal to the bc plane, 18.7 at 9° from [1−1−1] and 65 at 23° from [01−1], with a harmonic mean of 13.3. Their density-of-states mass, with all bands and valleys, is 11.7 mₑ. At the edge's own wavevector, the next band lies 0.84 eV lower. Among the states within 0.1 eV of the edge, that vertical distance falls to about 0.65 eV.", "The remaining notes are on the crystal's structure and ground state.", "In our tests on crystals of molecules, so narrow a gap in r²SCAN+rVV10 was typically 25 to 40% narrower than HSE06's, which may itself be too narrow."], "on_the_method": {"known_error": "We have no test on crystals of molecules or on bands as narrow as its electrons' and holes', whose masses depend strongly on the functional, and whose real carriers often hop as small polarons."}}, "run_times": {"this_property": ["r²SCAN+rVV10 single point with band energies, 5 runs (34 atoms, 24 k-points): from 6 s (bands at 1 k-point) to 36 s (bands at 320 k-points) on 16 vCPUs (AMD EPYC), summing to 1.8 min.", "BoltzTraP2, band interpolation and Boltzmann transport (34 atoms, 2 bands, 335 irreducible k-points): 2 s on 4 vCPUs (Intel Xeon).", "Together these used 29 vCPU-minutes."]}}